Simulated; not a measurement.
{"formula": "FeTiO4", "space_group": "I-4m2", "property": "orbital make-up of the electronic states", "method": {"name": "r²SCAN+U (U = 2.5 eV on Fe and 1.4 eV on Ti), with Löwdin's projections of the states", "program": "our DFT code", "known_error": "In our tests on eleven compounds of Cr to Ni, VASP's U, which acts on other orbitals than our DFT code's, gave the d states 1 to 9 points more of the valence edge, in one made the lowest empty state another band's, and moved the d states' centre up by up to 0.4 eV and the anion's p down by up to 0.6 in the five where those were compared, while another choice of orbitals often changes a share by 10 to 60% of itself."}, "notes": ["Our DFT code projects the states on free atoms' orbitals, made orthogonal by Löwdin's method, and our own script averages over energy, so counts and shares are approximate.", "A shell's centre is the mean energy of the middle 80% of its filled states, over all its element's atoms, and its marks are the means around their 10% and 90% points. Its count includes its share of the bonds, so a formally empty shell has one too.", "What a shell has below the lowest energy that is counted, as in the 2s bands of N, O and F, is left out, so its count can be short.", "Energies are from the Fermi level, and states are counted down to −12 eV. A shell may have gaps between its marks, so its centre is a mean and needn't be a level. Weight in a distant band can pull a mark far out, and the centre too.", "The U lowers the filled states of the shell that it acts on and raises the empty ones, so these figures depend on its size.", "Densities of states are of both spins, and are converged to about 5%, except beside narrow peaks and in dips. Those at the Fermi level are averaged over about 0.1 eV, so beside a steep edge they take in its tail.", "The rest of the states lies in shells that aren't named, such as most elements' outer s, or in no orbital, as between the atoms. Most metals' empty p shells aren't projected on, so their neighbours' counts and shares take in part of that weight.", "The remaining notes are on the crystal's structure and ground state.", "r²SCAN+U can choose the wrong magnetic order, or give one to a crystal that really has none."], "caution": "The crystal's structure or ground state is in some doubt; see the notes after the results.", "values": {"filled_shells": {"Fe 3d": {"electrons_per_atom": 5.6, "centre_eV": -6.2, "lower_mark_eV": -7.6, "upper_mark_eV": -2.6}, "Ti 3d": {"electrons_per_atom": 1.9, "centre_eV": -3.88, "lower_mark_eV": -5.8, "upper_mark_eV": -1.8}, "O 2p": {"electrons_per_atom": 4.9, "centre_eV": -3.12, "lower_mark_eV": -5.8, "upper_mark_eV": -1.2}}, "states_at_the_fermi_level_per_eV_per_atom": 0.058, "mean_states_per_eV_per_atom_in_ranges_from_the_fermi_level": {"−1.5 to 0 eV": 0.48, "−0.3 to 0 eV": 0.068, "0 to 0.3 eV": 0.066, "0 to 1.5 eV": 0.12}, "shares_at_the_fermi_level_percent": {"O 2p": 70, "Fe 3d": 22, "Ti 3d": 4, "the rest": 4}, "states_at_the_fermi_level_per_eV_per_atom_of_its_element": {"Fe 3d": 0.077, "Ti 3d": 0.015, "O 2p": 0.061}}, "structure": {"cell": {"a": 3.788, "c": 9.371}, "sites": [["Fe", "2a", 0, 0, 0], ["Ti", "2c", 0, 0.5, 0.25], ["O", "4e", 0, 0, 0.2049], ["O", "4f", 0, 0.5, 0.0392]], "relaxed_in": "r²SCAN+U (U = 2.5 eV on Fe and 1.4 eV on Ti)", "starting_structure": "a calculated one from the Alexandria database"}, "ground_state": {"method": "r²SCAN+U", "program": "our DFT code", "energy_above_hull_meV_per_atom": 131, "magnetic_order": "ferromagnetic", "kind_of_order_is_decided_in_this_method": false}, "notes_on_the_results": {"notes": ["Within 1.5 eV of the Fermi level the density of states, per eV and atom and averaged over about 0.1 eV, is highest (1.09) at −1.45 eV. It stays above half of that from −2.08 to −0.88 eV, which reaches beyond those 1.5 eV. Within 1.5 eV of the Fermi level it is lowest (0.058) at the Fermi level.", "The remaining notes are on the crystal's structure and ground state.", "The magnetic order is undecided, since the lowest states are too close to rank with confidence.", "A distortion to a lower symmetry shifts atoms by up to 0.06 Å, which is averaged out in the structure that is given.", "The electrons with a U may settle in several states, and this is the lowest that a search found in this cell.", "The crystal comes out as a metal with its U, which suits insulators: a U favours moments, and an order of charges or orbitals that would open a gap can be missed."]}, "run_times": {"this_property": ["Our DFT code, r²SCAN+U single point with density of states (24 atoms, 400 k-points, 2,268-point k-mesh for the density of states, spin-polarised): 11 min on 16 vCPUs (AMD EPYC)."]}}